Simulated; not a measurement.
{"formula": "K4BiPu3S8", "space_group": "R-3m", "property": "relaxed structure and formation energy", "method": {"name": "r²SCAN+rVV10", "program": "dft", "known_error": "On compounds of Pa to Cm in our tests, with or without rVV10, it missed over 50 measured formation enthalpies by 0.07 to 0.08 eV per atom and 147 volumes by 2.2% on average."}, "notes": ["A learned potential took the relaxation's first steps, and DFT finished it. No distortion of lower symmetry was looked for, except any that an order of spins or orbitals brings, so the crystal may be unstable against one.", "The values with spin–orbit coupling rest on a further run, with no atom moved and the spins started along c. All the others leave it out. With Pa to Cm we haven't tested the coupling's effect on the formation energy against measurement, and it can differ much between functionals and between programs.", "The hull is built from a list of measured and predicted phases of these elements, in the same method. Most of those were relaxed by a learned potential and then loosely by DFT, which in a few left the potential's cell as it was.", "In our tests the cohesive energies of Th to Cm missed by up to 1 eV per atom.", "Without spin–orbit coupling, which lowers free atoms of Tl, Pb, Bi and Po, the cohesive energy is too high.", "The density takes Pu's mass number as 244.", "A label such as K1 counts that element's sites, in the structure's order.", "Our list of phases has no other structure of this formula, so none was compared.", "A partly filled 5f shell has several states in r²SCAN, and a calculation can end in one that is up to 0.1 eV per atom above the lowest, with another gap and another ranking of the magnetic orders.", "The moments on plutonium are the spins alone, without the orbital moment, which opposes the spin and is usually as large or larger. The real moments on plutonium, and their order, may be quite different, or they may vanish. With five 5f electrons plutonium's real moment is about 1 μB at most, and with six it is zero, so a larger spin here doesn't mean a larger real moment.", "Plutonium has no stable isotope, so this crystal is radioactive.", "Whether the band gap is direct is left open, since the calculated cell is nearly 4 copies of a smaller one, whose bands it folds together. r²SCAN puts the filled 5f levels of plutonium too high and the empty ones too low, so the real gap may be much wider than r²SCAN's.", "With spin–orbit coupling a gap in r²SCAN+rVV10 is usually too narrow, so it needn't be nearer the real one than the gap without.", "r²SCAN+rVV10 can choose the wrong magnetic order, or give one to a crystal that really has none."], "caution": "Some of these results are doubtful; see the notes after them.", "structure": {"cell": {"a": 8.268, "c": 21.718}, "sites": [["K", "3a", 0, 0, 0], ["K", "9e", 0.5, 0, 0], ["Bi", "3b", 0, 0, 0.5], ["Pu", "9d", 0.5, 0, 0.5], ["S", "6c", 0, 0, 0.2354], ["S", "18h", 0.1651, 0.8349, 0.0972]], "relaxed_in": "r²SCAN+rVV10", "before_relaxation": {"source": "a calculated one from the Alexandria database", "space_group": "R-3m", "cell": {"a": 8.27, "c": 22.019}, "sites": [["K", "3a", 0, 0, 0], ["K", "9e", 0.5, 0, 0], ["Bi", "3b", 0, 0, 0.5], ["Pu", "9d", 0.5, 0, 0.5], ["S", "6c", 0, 0, 0.2327], ["S", "18h", 0.1635, 0.8365, 0.0986]]}}, "values": {"formation_energy_eV_per_atom": -1.726, "energy_above_hull_meV_per_atom": 0, "cohesive_energy_eV_per_atom": 4.35, "band_gap_eV": 0.89, "density_g_per_cm3": 5.25, "volume_Å3_per_atom": 26.79, "magnetic_order": "ferromagnetic", "kind_of_order_is_decided_in_this_method": false, "net_moment_μB_per_formula_unit": 15.0, "formation_energy_with_spin_orbit_eV_per_atom": -1.689, "band_gap_with_spin_orbit_eV": 0.73, "dimensions_of_bonding": 3, "is_polar": false, "nearest_neighbours_Å": {"Pu–S": 2.81, "Bi–S": 2.84, "K–S": 3.17}, "neighbours": {"K1": "6 S at 3.17 Å [KS₆ octahedron, angles 80 to 100°]", "K2": "6 S (4 at 3.19 and 2 at 3.20 Å) [KS₆ octahedron, angles 81 to 99°]", "Bi": "6 S at 2.84 Å [BiS₆ octahedron, angles 86 to 94°]", "Pu": "6 S (4 at 2.81 and 2 at 2.82 Å) [PuS₆ octahedron, angles 85 to 95°]", "S1": "3 Pu at 2.82 Å and 3 K at 3.20 Å", "S2": "2 Pu at 2.81 Å, 1 Bi at 2.84 Å and 3 K (1 at 3.17 and 2 at 3.19 Å)"}, "lowest_mixture_of_other_formulas": [{"formula": "KPuS2", "space_group": "R-3m", "share_of_atoms": 0.75, "formation_energy_eV_per_atom": -1.972, "structure_is_by_analogy": true}, {"formula": "KBiS2", "space_group": "R-3m", "share_of_atoms": 0.25, "formation_energy_eV_per_atom": -0.952, "structure_is_from": "the Materials Project"}], "energy_above_that_mixture_meV_per_atom": -9}, "notes_on_the_results": {"notes": ["Through its 6 S, Bi shares edges with 6 Pu. Through its 6 S, Pu shares edges with 2 Bi and 4 Pu. That count leaves out K.", "The formation energy is relative to bcc K, rhombohedral Bi, distorted δ-Pu (not its usual form, antiferromagnetic in r²SCAN+rVV10, unlike the real metal) and orthorhombic S₈.", "The magnetic order is undecided, since the lowest states are too close to rank with confidence.", "Spin–orbit coupling changes the gap by at most a third, and on average narrows the direct gaps by under a third of the least one, so the bands are taken not to be inverted by it."]}, "run_times": {"relaxation_and_ground_state": ["The learned potential PET-OMat, first guess at the structure, which DFT may not use (16 atoms): 8 s on 4 vCPUs (AMD EPYC).", "r²SCAN+rVV10 single point, 3 runs (16 atoms, spin-polarised): from 45 s (50 k-points, light settings) to 62 s (3×3×3 k-mesh, light settings) on 4 vCPUs, summing to 2.7 min.", "r²SCAN+rVV10 single point, 10 runs (spin-polarised): from 18 s (16 atoms, 4×4×4 k-mesh, light settings) to 3.4 min (32 atoms, 32 k-points, light settings) on 16 vCPUs, summing to 11 min.", "r²SCAN+rVV10 relaxation (16 atoms, 4×4×4 k-mesh, spin-polarised, 6 steps): 3.4 min on 16 vCPUs (Intel Xeon).", "r²SCAN+rVV10 single point with band energies, 3 runs (16 atoms, spin-polarised): from 20 s (3×3×3 k-mesh, bands at 14 k-points) to 63 s (98 k-points, bands at 28 k-points) on 16 vCPUs, summing to 1.9 min.", "r²SCAN+rVV10+SOC single point with band energies, 2 runs (16 atoms, 3×3×3 k-mesh): 3.1 min (with a search for the band edges over many further k-points) and 3.4 min (bands at 14 k-points) on 16 vCPUs.", "Together these used 6.3 vCPU-hours."]}}